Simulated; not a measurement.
{"material": "amorphous B₃₆Si₃₃Al₃₁ oxynitride with 36% N", "family": "silicate glasses and oxynitrides", "design": {"base": "B", "second": "Si", "second_percent": 33, "third": "Al", "third_percent": 31, "fourth": null, "fourth_percent": 0, "nitrogen": 36}, "nominal_atomic_percent": {"Al": 12.86, "B": 14.93, "N": 21.07, "O": 37.46, "Si": 13.69}, "method": "The learned potential PET-MAD-S 1.6 cooled 6 melts of about 100 atoms (starting temperature 3800 to 4200 K) at 110 K/ps, with its pressure corrected to DFT's, to 45% of their starting temperature, and then to 300 K in a few ps. r²SCAN+rVV10 then relaxed each glass's atoms and volume at 0 K. Springs kept the hot anions from pairing. So fast a quench leaves more disorder than a real glass has, and the composition may really crystallise or unmix. VASP then calculated the cells in r²SCAN+rVV10 at one k-point, without spin. A cell counts as relaxed if no force is over 0.15 eV/Å. A learned potential proposes how the ions follow a strain or a field, and directions in which it slides are pinned. That can leave one cell's modulus a fifth too high. The moduli are Voigt's averages, an upper bound. Neighbours are counted within 1.32 times the cation's usual distance to its three nearest anions, and their means are over the cations. The mean bond length averages each kind of bond's median. The formation energy is from the elements' crystals and molecules, whose runs had their own cutoff and k-meshes, with no correction. The electrons' responses are plain r²SCAN's. The spectrum is of independent electrons on a finer mesh, with the empty bands raised by HSE06's shift. Tauc's line is fitted where α is 30,000 to 200,000 per cm, and no gap is given where it ends well below the cells' lowest transitions. The index is at 633 nm, from ε∞ in a finite field, with that spectrum's dispersion.", "check_against_measurements": {"summary": "Against measurements on dense films and bulk glasses of oxides and oxynitrides, this method's mean error, and its root-mean-square error in a change, were: density 1% low and 5% (45 cases); Young's modulus 18% low and 21% (29 cases); index 1% high and 3% (34 cases); dielectric constant κ 3% low and 37% (76 cases); Tauc gap 13% low and 23% (31 cases, and 1 with no value). Over amorphous materials of all sorts, they were 1% high and 2% for 50 bond lengths, and 1% high and 13% for 53 coordination numbers. No formation energy or thermal conductivity was compared.", "properties": {"density": {"bar": "met", "least_change_taken_as_resolved": "12%"}, "Young's modulus": {"bar": "missed, with an error in a change of 21% (23% among films), against a bar of 11% and 64% for predicting no change", "least_change_taken_as_resolved": "26%"}, "refractive index": {"bar": "missed, with an error in a change of 4.1% among films, against a bar of 3.5% and 19% for predicting no change", "least_change_taken_as_resolved": "7%"}, "dielectric constant κ": {"bar": "missed, with an error in a change of 37% (45% among films), against a bar of 15% and 90% for predicting no change", "least_change_taken_as_resolved": "57%"}, "Tauc gap": {"bar": "missed, with an error in a change of 23%, against a bar of 9% and 39% for predicting no change", "least_change_taken_as_resolved": "26%"}, "mean bond length": {"bar": "missed, with an error in a change of 2.7% among films, against a bar of 2% and 22% for predicting no change", "least_change_taken_as_resolved": "4%"}, "mean coordination number": {"bar": "missed, with an error in a change of 13% (15% among films), against a bar of 10% and 69% for predicting no change", "least_change_taken_as_resolved": "17%"}}}, "density_g_per_cm3": {"mean": 2.593, "standard_error": 0.036, "cells": 6}, "youngs_modulus_gpa": {"mean": 121.263, "standard_error": 5.398, "cells": 6}, "refractive_index": {"mean": 1.721, "standard_error": 0.012, "cells": 4}, "static_dielectric_constant": {"mean": 6.477, "standard_error": 0.332, "cells": 4}, "tauc_gap_ev": {"mean": 5.135, "standard_error": 0.154, "cells": 4}, "mean_coordination": {"mean": 3.738, "standard_error": 0.026, "cells": 6}, "mean_bond_length_angstrom": {"mean": 1.654, "standard_error": 0.006, "cells": 6}, "formation_energy_ev_per_atom": {"mean": -2.148, "standard_error": 0.007, "cells": 6}, "reuss_lower_bound_on_youngs_modulus_gpa": 110.069, "neighbours": {"Al": {"N": {"number": 1.74, "median_distance_angstrom": 1.884}, "O": {"number": 2.545, "median_distance_angstrom": 1.808}}, "B": {"N": {"number": 1.618, "median_distance_angstrom": 1.447}, "O": {"number": 1.382, "median_distance_angstrom": 1.379}}, "N": {"Al": {"number": 1.063, "median_distance_angstrom": 1.884}, "B": {"number": 1.143, "median_distance_angstrom": 1.447}, "Si": {"number": 1.0, "median_distance_angstrom": 1.715}}, "O": {"Al": {"number": 0.875, "median_distance_angstrom": 1.808}, "B": {"number": 0.549, "median_distance_angstrom": 1.379}, "Si": {"number": 0.911, "median_distance_angstrom": 1.628}}, "Si": {"N": {"number": 1.537, "median_distance_angstrom": 1.715}, "O": {"number": 2.488, "median_distance_angstrom": 1.628}}}, "spectrum": {"note": "Near and below the gap it includes the defect states that so fast a quench leaves.", "photon_energy_ev": [4.1, 4.6, 5.1, 5.6, 6.1, 6.6, 7.1, 7.6, 8.1], "epsilon_2": [0.0, 0.0, 0.007, 0.07, 0.25, 0.547, 0.83, 1.133, 1.628]}, "notes_on_the_results": {"remarks": ["HSE06's highest filled and lowest empty levels at Γ, which may be a defect's, lie 4.92, 5.12, 5.25, 4.90 eV apart in the cells. It puts the six levels on each side of the gap 0.95 eV further apart, on average, than r²SCAN does.", "Tauc's line is fitted to the cells' mean r²SCAN spectrum of independent electrons, raised by that much, where α is 30,000 to 200,000 cm⁻¹. α first reaches 10,000 cm⁻¹ at 5.60 eV and 100,000 cm⁻¹ at 6.70 eV.", "The cells' own indices are 1.696, 1.751, 1.714, 1.723, and those cells' mean density is 2.622 g/cm³."]}, "run_times": ["melt and quench on the learned potential PET-MAD-S 1.6 (with VASP's single points, to correct its pressure), 6 runs (99 to 101 atoms): 4,936 to 6,762 s each on 4 vCPUs (AMD EPYC, Intel Xeon).", "r²SCAN+rVV10 relaxation in VASP, 6 runs (99 to 101 atoms): 196 to 390 s each on 16 vCPUs (AMD EPYC, Intel Xeon).", "r²SCAN response to a field in VASP, 4 runs (99 to 101 atoms): 880 to 1,344 s each on 16 vCPUs (AMD EPYC).", "r²SCAN+rVV10 force constants in VASP, 4 runs (99 to 101 atoms): 413 to 624 s each on 16 vCPUs (AMD EPYC).", "r²SCAN+rVV10 elastic constants in VASP, 6 runs (99 to 101 atoms): 662 to 1,055 s each on 16 vCPUs (AMD EPYC, Intel Xeon).", "HSE06 levels in VASP, 4 runs (99 to 101 atoms): 85 to 147 s each on 16 vCPUs (AMD EPYC, Intel Xeon).", "r²SCAN optical spectrum in VASP, 4 runs (99 to 101 atoms): 324 to 653 s each on 16 vCPUs (AMD EPYC, Intel Xeon)."]}